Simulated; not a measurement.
{"formula": "ZrNbHgC", "space_group": "P-3m1", "property": "relaxed structure and formation energy", "method": {"name": "r²SCAN", "program": "our DFT code", "known_error": "On alloys and other crystals with few anions or none in our tests, it missed measured formation enthalpies by 0.05 eV per atom and volumes by 1.5% on average. Its competing phases and elements may have used any of our builds. Put on one zero, their energies agreed within 0.13 meV per atom in nine of ten, but about one magnetic run in fifty ended in another state."}, "notes": ["A learned potential took the relaxation's first steps, and DFT finished it. No distortion of lower symmetry was looked for, except any that an order of spins or orbitals brings, so the crystal may be unstable against one.", "The values with spin–orbit coupling rest on a further run, with no atom moved. All the others leave it out. In our tests on six compounds, our DFT code and VASP differed by 0.01 eV per atom on average in the coupling's effect on the formation energy.", "The hull is built from a list of measured and predicted phases of these elements, in the same method. Most of those were relaxed by a learned potential and then loosely by DFT, which in a few left the potential's cell as it was.", "In our tests the cohesive energies of 22 transition metals missed by 0.4 eV per atom on average, and a compound carries its elements' errors in proportion.", "The states at the Fermi level are averaged over about 0.1 eV.", "A label such as C1 counts that element's sites, in the structure's order.", "Our list of phases has no other structure of this formula, so none was compared."], "values": {"formation_energy_eV_per_atom": -0.554, "energy_above_hull_meV_per_atom": 42, "cohesive_energy_eV_per_atom": 5.6, "band_gap_eV": 0.0, "states_at_fermi_level_per_eV_per_atom": 0.36, "unenhanced_sommerfeld_coefficient_mJ_per_K2_per_mol_of_atoms": 0.86, "density_g_per_cm3": 9.73, "volume_Å3_per_atom": 16.93, "magnetic_order": "none", "formation_energy_with_spin_orbit_eV_per_atom": -0.583, "band_gap_with_spin_orbit_eV": 0.0, "states_at_fermi_level_with_spin_orbit_per_eV_per_atom": 0.35, "dimensions_of_bonding": 3, "is_polar": false, "nearest_neighbours_Å": {"Nb–C": 2.19, "Zr–C": 2.28, "Nb–Hg": 3.05}, "neighbours": {"Zr": "3 C at 2.28 Å, 3 Hg at 3.11 Å and 9 Zr (3 at 3.16 and 6 at 3.30 Å)", "Nb": "3 C at 2.19 Å, 9 Nb (3 at 2.90 and 6 at 3.30 Å) and 3 Hg at 3.05 Å", "Hg": "3 Nb at 3.05 Å, 3 Zr at 3.11 Å and 6 Hg at 3.30 Å [anticuboctahedron]", "C1": "6 Zr at 2.28 Å [CZr₆ octahedron]", "C2": "6 Nb at 2.19 Å [CNb₆ octahedron, angles 83 to 97°]"}, "lowest_mixture_of_other_formulas": [{"formula": "Zr2Hg2C", "space_group": "R-3m", "share_of_atoms": 0.625, "formation_energy_eV_per_atom": -0.6, "structure_is_by_analogy": true}, {"formula": "Nb2C", "space_group": "Pnma", "share_of_atoms": 0.375, "formation_energy_eV_per_atom": -0.591, "structure_is_from": "the Materials Project"}], "energy_above_that_mixture_meV_per_atom": 42}, "structure": {"cell": {"a": 3.296, "c": 14.399}, "sites": [["Zr", "2d", "1/3", "2/3", 0.0876], ["Nb", "2d", "1/3", "2/3", 0.4242], ["Hg", "2d", "1/3", "2/3", 0.7413], ["C", "1a", 0, 0, 0], ["C", "1b", 0, 0, 0.5]], "relaxed_in": "r²SCAN", "before_relaxation": {"source": "a calculated one, made by putting other elements into a structure from the Materials Project or the Crystallography Open Database and relaxing it with the learned potential PET-OMat", "space_group": "P-3m1", "cell": {"a": 3.285, "c": 14.63}, "sites": [["Zr", "2d", "1/3", "2/3", 0.0866], ["Nb", "2d", "1/3", "2/3", 0.4226], ["Hg", "2d", "1/3", "2/3", 0.7432], ["C", "1a", 0, 0, 0], ["C", "1b", 0, 0, 0.5]]}}, "notes_on_the_results": {"notes": ["Through its 3 C, Zr shares edges with 3 Zr, and corners with 9 Zr (Zr–C–Zr 92 to 180°). Through its 3 C, Nb shares edges with 3 Nb, and corners with 9 Nb (Nb–C–Nb 97 to 180°). That count leaves out Hg.", "The formation energy is relative to ω-Zr (lower in r²SCAN than its usual form), bcc Nb, solid Hg and graphite.", "No lower state came from starting with parallel or opposed spins."]}, "run_times": {"relaxation_and_ground_state": ["The learned potential PET-MAD, first guess at the structure, which DFT may not use (8 atoms): 13 s on 4 vCPUs (Intel Xeon).", "Our DFT code, r²SCAN single point, 11 runs: from 5 s (8 atoms, 288 k-points, light settings) to 93 s (16 atoms, 144 k-points, spin-polarised, light settings) on 4 vCPUs, summing to 4.9 min.", "Our DFT code, r²SCAN relaxation (8 atoms, 288 k-points, 5 steps): 14 s on 4 vCPUs (AMD EPYC 9R45).", "Our DFT code, r²SCAN single point with band energies (8 atoms, 432 k-points, bands at 221 k-points): 21 s on 4 vCPUs (Intel Xeon 6975P-C).", "Our DFT code, r²SCAN single point with density of states (8 atoms, 162 k-points, 1,296-point k-mesh for the density of states): 21 s on 4 vCPUs (Intel Xeon Platinum 8488C).", "Our DFT code, r²SCAN+SOC single point with density of states (8 atoms, 162 k-points, 1,296-point k-mesh for the density of states): 24 s on 4 vCPUs (AMD EPYC 9R45).", "Together these used 26 vCPU-minutes."]}}